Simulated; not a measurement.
{"formula": "CrV3S6", "space_group": "P-1", "property": "magnetic ground state among collinear orders", "method": {"name": "r²SCAN", "program": "dft", "known_error": "On metals of V to Ni other than oxides and halides in our tests, it told rightly whether a magnet has a net moment or is an antiferromagnet in 82 of 96, made strong magnets' net moments 14% too large on average, and gave moments to 13 of 22 that have no magnetic order. Its competing phases and elements may have used any of our builds. Put on one zero, their energies agreed within 0.13 meV per atom in nine of ten, but about one magnetic run in fifty ended in another state."}, "notes": ["The moments are spins alone, and a site's is that within a sphere whose radius is about 0.4 of its atom's shortest bond.", "A label such as V1 counts that element's sites, in the structure's order.", "Plain r²SCAN's moments in the antiferromagnetic metals that we tested were about right where the measured ones are large, but 1 to 2 μB too high where those are about 2 μB or less. Plain r²SCAN also gives moments, small or large, to many metals that have no magnetic order.", "Without a U, r²SCAN can turn an insulating sulfide or selenide with moments into a metal, as r²SCAN did GaV₄S₈ in our tests, though most such metals had no gap in HSE06 either."], "caution": "Some of these results are doubtful; see the notes after them.", "values": {"magnetic_order": "antiferromagnetic", "kind_of_order_is_decided_in_this_method": true, "net_moment_μB_per_formula_unit": 0.0, "site_moments_μB": {"Cr": [2.65, -2.65], "V1": [1.6, -1.6], "V2": [1.49, -1.49], "S2": [0.07, -0.07]}, "list_of_orders": [{"order": "spins opposed in all of the Cr–V2 pairs at 2.90 Å, none of the V2–V2 pairs at 3.14 Å, all of the V1–V2 pairs at 3.34 Å, all at 3.36 Å, all at 3.52 Å, none of the Cr–V1 pairs at 4.38 Å, all of the Cr–V2 pairs at 4.39 Å, none of the Cr–V1 pairs at 4.42 Å, all of the Cr–V2 pairs at 4.44 Å and none of the Cr–V1 pairs at 4.46 Å", "energy_meV_per_magnetic_atom": 0}, {"order": "spins opposed in none of the Cr–V2 pairs at 2.90 Å, none of the V2–V2 pairs at 3.14 Å, all of the V1–V2 pairs at 3.34 Å, all at 3.36 Å, none at 3.52 Å, none of the Cr–V1 pairs at 4.38 Å, all of the Cr–V2 pairs at 4.39 Å, all of the Cr–V1 pairs at 4.42 Å, all of the Cr–V2 pairs at 4.44 Å and all of the Cr–V1 pairs at 4.46 Å", "energy_meV_per_magnetic_atom": 8.2}, {"order": "spins opposed in all of the Cr–V2 pairs at 2.90 Å, all of the V2–V2 pairs at 3.14 Å, none of the V1–V2 pairs at 3.34 Å, all at 3.36 Å, all at 3.52 Å, none of the Cr–V1 pairs at 4.38 Å, all of the Cr–V2 pairs at 4.39 Å, none of the Cr–V1 pairs at 4.42 Å, none of the Cr–V2 pairs at 4.44 Å and all of the Cr–V1 pairs at 4.46 Å", "energy_meV_per_magnetic_atom": 11.6}, {"order": "the ground state's order (spins opposed in all of the Cr–V2 pairs at 2.90 Å, all of the V2–V2 pairs at 3.14 Å, all of the V1–V2 pairs at 3.34 Å, none at 3.36 Å, all at 3.52 Å, none of the Cr–V1 pairs at 4.38 Å, none of the Cr–V2 pairs at 4.39 Å, all of the Cr–V1 pairs at 4.42 Å, all of the Cr–V2 pairs at 4.44 Å and none of the Cr–V1 pairs at 4.46 Å)", "energy_meV_per_magnetic_atom": 28}, {"order": "Cr opposed to V (spins opposed in all of the Cr–V2 pairs at 2.90 Å, none of the V2–V2 pairs at 3.14 Å, none of the V1–V2 pairs at 3.34 Å, none at 3.36 Å, none at 3.52 Å, all of the Cr–V1 pairs at 4.38 Å, all of the Cr–V2 pairs at 4.39 Å, all of the Cr–V1 pairs at 4.42 Å, all of the Cr–V2 pairs at 4.44 Å and all of the Cr–V1 pairs at 4.46 Å)", "energy_meV_per_magnetic_atom": 51}]}, "structure": {"cell": {"a": 5.856, "b": 5.934, "c": 6.562, "alpha": 90.07, "beta": 115.7, "gamma": 120.33}, "sites": [["Cr", "1a", 0, 0, 0], ["V", "1g", 0, 0.5, 0.5], ["V", "2i", 0.3631, 0.1835, 0.5141], ["S", "2i", 0.1507, 0.9136, 0.739], ["S", "2i", 0.1599, 0.7493, 0.2454], ["S", "2i", 0.5008, 0.5901, 0.7514]], "relaxed_in": "r²SCAN", "starting_structure": "a calculated one from the Alexandria database"}, "ground_state": {"method": "r²SCAN", "program": "dft", "energy_above_hull_meV_per_atom": 39}, "notes_on_the_results": {"notes": ["By their coarse meshes of k-points, the list's energies can be several meV off.", "Spins are opposed in all of the Cr–V2 pairs at 2.92 Å and in none of the V1–V2 pairs at 3.27 Å. The spins form alternating (100) layers, 1.2 to 1.6 Å apart.", "This is the lowest state found from 19 collinear starts. The list's distances and energies, per Cr or V atom, are from rougher runs with fewer k-points, on the structure relaxed from parallel spins. With the two compared states relaxed and with the full k-points, this state lies 9.1 meV per Cr or V atom below the state that parallel spins led to. The order that is lowest in the list ends 9.1 meV per Cr or V atom above this one. Some spins of a parallel start turned over by themselves, so there is no relaxed parallel state to compare with. The list leaves out further states, from +12.5 up.", "This order ends lower than in the list, after a relaxation that strains the crystal by up to 1.8% and shifts atoms by up to 0.13 Å."]}}